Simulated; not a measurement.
{"formula": "Na2Sn(OH)6", "space_group": "R-3", "property": "refractive index and optical absorption", "method": {"name": "r²SCAN+rVV10 by independent particles, moved to HSE06's gap, without excitons, local fields, phonons or spin–orbit coupling", "program": "dft", "known_error": "In our tests on 54 crystals with direct gaps over 1.2 eV, it missed the refractive index measured below the gap by 3% on average, while Abbe numbers were about a quarter too high, and absorption near the edge was often only half the measured."}, "notes": ["Local fields would lower the index and the absorption most for light polarised perpendicular to its layers. In our tests on four layered semiconductors, that index less the one within the layers was 0.2 to 0.6 too high, so a large birefringence may be half the real one, and a small one many times too small or of the wrong sign.", "The remaining notes are on the crystal's structure and ground state.", "A real form can lie above another if it is made at high pressure or temperature. DFT can also misrank two forms, as r²SCAN puts rutile above anatase, and hcp Co above bcc.", "The gap in r²SCAN+rVV10 is typically 20 to 30% too narrow, by our tests."], "structure": {"cell": {"a": 5.875, "c": 13.922}, "sites": [["Na", "6c", 0, 0, 0.333], ["Sn", "3a", 0, 0, 0], ["O", "18f", 0.0017, 0.296, 0.0813], ["H", "18f", 0.039, 0.2787, 0.1476]], "relaxed_in": "r²SCAN+rVV10", "starting_structure": "a measured one from the Crystallography Open Database"}, "values": {"refractive_index_at_long_wavelengths": 1.58, "electronic_permittivity": 2.49, "refractive_index_at_589_nm": 1.59, "refractive_index_at_589_nm_by_polarisation": {"across c": 1.6, "along c": 1.59}, "birefringence_at_long_wavelengths": 0.005, "birefringence_at_589_nm": 0.011, "abbe_number": 55, "onset_of_direct_absorption_at_1_per_μm_eV": 5.62, "onset_above_band_gap_eV": 0.17, "onset_of_direct_absorption_at_10_per_μm_eV": 6.4, "direct_absorption_at_589_nm_per_μm": 0, "efficiency_of_an_ideal_solar_cell_0.5_μm_thick_by_direct_absorption_percent": 0.0}, "measured": ["Measured: refractive index 1.568 (at 589 nm, middle principal value).", "Measured: refractive index 1.568 (hexagonal, single crystal, at 589 nm, in the basal plane).", "Measured: refractive index 1.582 (hexagonal, single crystal, at 589 nm, along c)."], "ground_state": {"method": "r²SCAN+rVV10", "program": "dft", "energy_above_hull_meV_per_atom": 8, "magnetic_order": "none"}, "notes_on_the_results": {"notes": ["Every transition is moved up by 1.23 eV, which makes the least direct gap 5.62 eV, as in HSE06. The band gap in HSE06 is 5.45 eV, and without phonons nothing is absorbed between the two.", "The transition across r²SCAN+rVV10's least direct gap, at Γ, is allowed: its Kane energy 2|p|²/m is 4.37 eV, as a mean over polarisations (6.5 across c and 0.00 along c). That is summed over the 2 transitions within about 0.03 eV of the lowest.", "Some polarisation reaches 1 per μm at 5.62 eV, and at 6.36 eV all of them do, a spread of 0.75 eV. By axis, it is first reached at 5.62 eV across c and 6.36 eV along c.", "Up to 13 eV, the mean ε₂, smoothed, has peaks of 2.2 at 9.5 eV and 2.4 at 11.6 eV.", "The onsets share the error of HSE06's gap. In our tests on crystals other than halides to which it gave 4 to 6 eV, HSE06 missed 14 measured band gaps by 0.4 eV on average, nearly always too narrow, and 28 edges of absorption by as much, either way.", "The remaining notes are on the crystal's structure and ground state.", "The crystal lies 8 meV per atom above another structure of this formula, one from OQMD in space group P-3."]}, "run_times": {"this_property": ["HSE06 single point with band energies (15 atoms, 50 k-points, bands at 2 k-points): 10 s on 16 vCPUs (AMD EPYC).", "r²SCAN+rVV10 single point with independent-particle optics, 2 runs (15 atoms, 5×5×5 k-mesh): 13 s (1 k-point for the optics, 23 empty bands) and 93 s (36 empty bands) on 4 vCPUs (AMD EPYC).", "Together these used 9.7 vCPU-minutes."]}}